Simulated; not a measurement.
{"formula": "Cs2HgZn2H6", "space_group": "P-1", "property": "spin–orbit splittings at the band edges", "method": {"name": "r²SCAN with spin–orbit coupling", "program": "dft", "known_error": "In our tests on 11 semiconductors with no atom heavier than tellurium, r²SCAN's split-off energies were typically 5% under the measured ones (in Carrier and Wei, arXiv:cond-mat/0403409), while its gaps are usually too narrow, and its spin splittings have had only one test against measurement (Sakano et al., arXiv:1205.3005)."}, "notes": ["The bands, and so the gap, were made self-consistent with spin–orbit coupling, with no atom moved.", "The crystal has an inversion, which with time reversal keeps every level twofold, so no band's spins are split.", "Coordinates of k are in the reciprocal axes of the conventional cell.", "The remaining notes are on the crystal's structure and ground state.", "The gap in r²SCAN is typically 20 to 30% too narrow, by our tests."], "values": {"r²SCAN_gap_without_the_coupling_eV": 2.94, "r²SCAN_gap_with_the_coupling_eV": 2.85, "valence_top_at": "zone-boundary point k = (0.5, 0, 0)", "conduction_bottom_at": "zone-boundary point k = (0.5, −0.5, 0)", "valence_spin_splitting_meV": 0, "valence_spin_splitting_coefficient_α_eV_Å": 0, "conduction_spin_splitting_meV": 0, "conduction_spin_splitting_coefficient_α_eV_Å": 0}, "structure": {"cell": {"a": 6.227, "b": 6.371, "c": 7.369, "alpha": 96.81, "beta": 104.87, "gamma": 116.77}, "sites": [["Cs", "2i", 0.4628, 0.7241, 0.2527], ["Hg", "1a", 0, 0, 0], ["Zn", "2i", 0.1726, 0.5693, 0.6598], ["H", "2i", 0.041, 0.3369, 0.4398], ["H", "2i", 0.1162, 0.4452, 0.8301], ["H", "2i", 0.4621, 0.7578, 0.685]], "relaxed_in": "r²SCAN", "starting_structure": "a calculated one from the Alexandria database"}, "ground_state": {"method": "r²SCAN", "program": "dft", "energy_above_hull_meV_per_atom": 38, "magnetic_order": "none"}, "notes_on_the_results": {"notes": ["Without the coupling, neither edge is a threefold level that lies clear of the other bands, so no split-off energy is given."]}, "run_times": {"this_property": ["r²SCAN+SOC single point with band energies (11 atoms, 48 k-points, with a search for the band edges over many further k-points): 6 s on 16 vCPUs (AMD EPYC)."]}}